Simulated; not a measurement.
{"formula": "Cs2Pu2F7", "space_group": "Cmmm", "property": "orbital make-up of the electronic states", "method": {"name": "r²SCAN+U (U = 1 eV on Pu), with Löwdin's projections of the states", "program": "dft", "known_error": "We haven't tested it with a U on an f shell, and without a U another choice of orbitals often changes a share by 10 to 60% of itself, and typically moves a centre by 0.1 eV, or by 0.3 for an early metal's d and 0.7 for a metal's p."}, "notes": ["The DFT code projects the states on free atoms' orbitals, made orthogonal by Löwdin's method, and our own script averages over energy, so counts and shares are approximate.", "A shell's centre is the mean energy of the middle 80% of its filled states, over all its element's atoms, and its marks are the means around their 10% and 90% points. Its count includes its share of the bonds, so a formally empty shell has one too.", "What a shell has below the lowest energy that is counted, as in the 2s bands of N, O and F, is left out, so its count can be short.", "Energies are from the Fermi level, and states are counted down to −12 eV, or −17 for Cs 5p. A shell may have gaps between its marks, so its centre is a mean and needn't be a level. Weight in a distant band can pull a mark far out, and the centre too.", "The U lowers the filled states of the shell that it acts on and raises the empty ones, so these figures depend on its size.", "In reality the 5f states of Pu are much changed by spin–orbit coupling and by correlation, which are left out, so their figures are only a rough guide.", "Densities of states are of both spins, and are converged to about 5%, except beside narrow peaks and in dips. Those at the Fermi level are averaged over about 0.1 eV, so beside a steep edge they take in its tail.", "The empty d shell of Cs isn't projected on, though those of Ca, Sr and Ba are. So the other atoms' figures take in part of that weight, and can read up to about a fifth higher than they would beside one of those three.", "The rest of the states lies in shells that aren't named, such as most elements' outer s, or in no orbital, as between the atoms. Most metals' empty p shells aren't projected on, so their neighbours' counts and shares take in part of that weight.", "The d shell of Pu is wide enough to take in part of the neighbours' states, so its weight in the filled states and at the Fermi level can be too high.", "These states are calculated without spin–orbit coupling, which would split Cs 5p.", "The remaining notes are on the crystal's structure and ground state.", "The ground state's moments on plutonium are the spins alone, without the orbital moments that spin–orbit coupling brings. The real moments on plutonium, and their order, may be quite different, and in many such metals they vanish.", "r²SCAN+U can choose the wrong magnetic order, or give one to a crystal that really has none."], "caution": "The crystal's structure or ground state is in some doubt; see the notes after the results.", "structure": {"cell": {"a": 7.95, "b": 8.816, "c": 6.76}, "sites": [["Cs", "4g", 0.2609, 0, 0], ["Pu", "4j", 0, 0.2252, 0.5], ["F", "2c", 0.5, 0, 0.5], ["F", "4k", 0, 0, 0.2928], ["F", "8m", 0.25, 0.25, 0.294]], "relaxed_in": "r²SCAN+U (U = 1 eV on Pu)", "starting_structure": "a calculated one from the Alexandria database"}, "values": {"filled_shells": {"Cs 5p": {"electrons_per_atom": 5.9, "centre_eV": -11.1, "lower_mark_eV": -11.6, "upper_mark_eV": -9.7}, "Pu 6d": {"electrons_per_atom": 0.8, "centre_eV": -7.89, "lower_mark_eV": -9.4, "upper_mark_eV": -7.0}, "Pu 5f": {"electrons_per_atom": 5.6, "centre_eV": -1.48, "lower_mark_eV": -2.7, "upper_mark_eV": -0.6}, "F 2p": {"electrons_per_atom": 5.6, "centre_eV": -7.37, "lower_mark_eV": -8.2, "upper_mark_eV": -6.8}}, "states_at_the_fermi_level_per_eV_per_atom": 0.63, "mean_states_per_eV_per_atom_in_ranges_from_the_fermi_level": {"−1.5 to 0 eV": 0.3, "−0.3 to 0 eV": 0.3, "0 to 0.3 eV": 0.35, "0 to 1.5 eV": 0.38}, "shares_at_the_fermi_level_percent": {"Pu 5f": 92, "Pu 6d": 2, "F 2p": 2, "the rest": 4}, "states_at_the_fermi_level_per_eV_per_atom_of_its_element": {"Pu 6d": 0.067, "Pu 5f": 3.18, "F 2p": 0.016}}, "ground_state": {"method": "r²SCAN+U", "program": "dft", "energy_above_hull_meV_per_atom": 62, "magnetic_order": "ferromagnetic", "kind_of_order_is_decided_in_this_method": false}, "notes_on_the_results": {"notes": ["Within 1.5 eV of the Fermi level the density of states, per eV and atom and averaged over about 0.1 eV, is highest (1.34) at −1.10 eV. It stays above half of that from −1.23 to −0.98 eV. Unaveraged, it is under 0.002, as in a gap or a very light band, from about −0.96 to −0.21 eV.", "The remaining notes are on the crystal's structure and ground state.", "The lowest calculated mixture of competing phases rests on the fitted energy of Pu, with which that metal's compounds can be off by 1 eV for each of its atoms. Alloys and other metal-rich compounds of Pu are left out in r²SCAN+U, and one of them might lower the mixture.", "The magnetic order is undecided, since the lowest states are too close to rank with confidence.", "The electrons with a U may settle in several states, and this is the lowest that a search found in this cell.", "The crystal comes out as a metal with its U, which suits insulators: a U favours moments, and an order of charges or orbitals that would open a gap can be missed."]}, "run_times": {"this_property": ["r²SCAN+U single point with density of states (11 atoms, 6×6×6 k-mesh, 1,210-point k-mesh for the density of states, spin-polarised): 1.7 min on 16 vCPUs (Intel Xeon)."]}}